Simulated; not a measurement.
{"formula": "NiPtZn", "space_group": "Cm", "property": "magnetocrystalline anisotropy and orbital moments", "method": {"name": "r²SCAN with spin–orbit coupling, in the projected form, by second variation, summed by tetrahedra, without the spins' canting", "program": "dft", "known_error": "On 20 ferromagnetic metals in our tests, given their measured structures and orders, it had the measured easy direction for 16 and the anisotropy constant within a factor of two for 10, but another order can reverse its sign. r²SCAN has no unique form for spins that can tilt. On 60 random magnets with small cells, in the DFT code but with smearing, older PAW data and coarser k-meshes, the spin–orbit part in its multicollinear form, which we trust less, differed from the projected form's by a median of 21%, and had the other sign for 6."}, "notes": ["With so heavy an element, second variation can be a third off a self-consistent result.", "The anisotropy is for 0 K, and includes the dipolar energy. We haven't tested the orbital moments against measurements.", "An element's sites are numbered as they come in the structure.", "The remaining notes are on the crystal's structure and ground state.", "r²SCAN can give a metal moments that are too large, or that the real one lacks, and can choose the wrong order."], "values": {"anisotropy_constant_MJ_per_m3": 0.61, "anisotropy_energy_meV_per_magnetic_atom": 0.15, "easy_axis": "[2 0 −1]", "hard_axis": "[0.34 0 1]", "direction_is_clear_of_the_k_point_error": true, "spin_magnetisation_T": 0.2, "orbital_moments_μB": {"spins along [2 0 −1]": {"Ni1": 0.003, "Ni2": 0.061, "Pt1": 0.023, "Pt2": 0.031}, "spins along b": {"Ni1": 0.029, "Ni2": 0.017, "Pt1": 0.023, "Pt2": 0.035}}}, "structure": {"cell": {"a": 7.996, "b": 3.829, "c": 5.265, "beta": 103.89}, "sites": [["Ni", "2a", 0, 0, 0], ["Ni", "2a", 0.3286, 0, 0.1551], ["Pt", "2a", 0.3407, 0, 0.6713], ["Pt", "2a", 0.657, 0, 0.3132], ["Zn", "2a", 0.6738, 0, 0.8373], ["Zn", "2a", 0.9938, 0, 0.4827]], "relaxed_in": "r²SCAN", "starting_structure": "a calculated one from the Alexandria database"}, "ground_state": {"method": "r²SCAN", "program": "dft", "energy_above_hull_meV_per_atom": 60, "magnetic_order": "ferromagnetic"}, "notes_on_the_results": {"notes": ["Spin–orbit coupling is added to the collinear state by second variation. In r²SCAN the spin moments within atomic spheres are Ni1 0.52, Ni2 0.80, Pt1 0.07, Pt2 0.13 μB.", "The easiest direction is [2 0 −1]. Spins along b cost 0.149 meV per magnetic atom more, and along [0.34 0 1], the hardest, 0.300. The barrier between the first two is K = 0.61 MJ/m³, to within about 0.13 from the k-points and how they are summed.", "In meV per magnetic atom, the energy along b less that along [2 0 −1] is made of +0.152 from spin–orbit coupling in second variation with smearing, −0.003 from removing the smearing and +0.000 from the dipolar fields between the atoms (without a sample's shape). Half the change in each element's spin–orbit energy is Ni +0.222, Pt −0.072, Zn +0.000. That splits what two elements cause together equally between them, and would add up to the first part if second order were exact.", "Orbital moments are means over a site's atoms, projected on orthogonalised (Löwdin) atomic orbitals, in second variation, and positive where parallel to the atom's spin.", "The anisotropy field 2|K|/M would be 7.7 T and the hardness 4.39, but no field, magnetic hardness or energy product is given as a value where μ₀M is under 0.2 T.", "The dipolar part is summed over the spin density of the run without spin–orbit coupling. It leaves out each atom's field on itself, taking an atom to be all the points that lie nearest to it.", "In its projected form, r²SCAN sees the spin density only along the direction that is being tested, so a tilt of the spins away from that direction has no exchange field. Symmetry lets the spins cant when they lie along some of these directions. The projected form leaves out the energy of that canting, which can exceed the whole anisotropy, and reverse its sign.", "The finest k-mesh has 14,580 points. The directions' energies are summed on it by tetrahedra, which have no smearing but converge more slowly with the k-mesh. The density, the spin and orbital moments and the elements' shares have a Gaussian smearing of 0.1 eV. The PAW data and the cutoff, of 627 eV, are the defaults of the DFT code."]}, "run_times": {"this_property": ["r²SCAN single point (6 atoms, 540 k-points, spin-polarised): 31 s on 8 vCPUs (Intel Xeon).", "NumPy and SciPy, dipolar sum over the spin density: 2 s on 8 vCPUs (Intel Xeon).", "r²SCAN single point with force-theorem magnetic anisotropy, continued from the converged state, 2 runs (6 atoms, 540 k-points, spin-polarised): 4.6 min (4,320-point k-mesh for the non-self-consistent bands) and 10 min (14,580-point k-mesh for the non-self-consistent bands) on 8 vCPUs (Intel Xeon).", "Together these used 2.1 vCPU-hours."]}}